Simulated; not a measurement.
{"formula": "Zr2Ir4Zn3", "space_group": "C2/m", "property": "plasma frequency and Fermi velocity", "method": {"name": "r²SCAN", "program": "The DFT code and BoltzTraP2 26.3.1", "known_error": "In our tests on 28 metals, its plasma frequencies missed the measured ones by 13% in the median and were mostly too high, most of all in the magnets Fe and FeSn, at 1.7 and 2.6 times the measured."}, "notes": ["BoltzTraP2 interpolated the bands from 2921 irreducible k-points. The sums over the Fermi surface are at 300 K, without spin–orbit coupling. The plasma frequency is Drude's, unscreened. All electrons are taken to have one mean free path λ, which isn't calculated. Correlations that make electrons heavier are left out."], "values": {"plasma_frequency_eV": 3.37, "rms_fermi_velocity_1e5_m_per_s": 4.24, "resistivity_times_mean_free_path_1e-16_ohm_m2": 20.1, "lowest_plasma_frequency_eV": 3.04, "highest_plasma_frequency_eV": 3.67, "resistivity_times_mean_free_path_along_best_axis_1e-16_ohm_m2": 17.4, "resistivity_times_mean_free_path_along_worst_axis_1e-16_ohm_m2": 28.0}, "structure": {"cell": {"a": 8.498, "b": 4.128, "c": 8.228, "beta": 105.44}, "sites": [["Zr", "4i", 0.3239, 0, 0.7783], ["Ir", "4i", 0.0205, 0, 0.3473], ["Ir", "4i", 0.3397, 0, 0.1114], ["Zn", "2a", 0, 0, 0], ["Zn", "4i", 0.3491, 0, 0.4406]], "relaxed_in": "r²SCAN", "starting_structure": "a calculated one from the Alexandria database"}, "ground_state": {"method": "r²SCAN", "program": "dft", "energy_above_hull_meV_per_atom": 71, "magnetic_order": "none"}, "notes_on_the_results": {"notes": ["The plasma frequency is 3.67 eV at 7° from [10−1], 3.37 along b and 3.04 at 5° from [101], with a root mean square of 3.37. On their own k-mesh, these sums have 0.37 states per eV and atom at the Fermi level.", "The resistivity times λ is 17.4 × 10⁻¹⁶ Ω m² along b, 17.8 at 10° from [10−1] and 28.0 at 8° from [101], with a harmonic mean of 20.1."]}, "run_times": {"this_property": ["r²SCAN single point with band energies, 8 runs (9 atoms, 320 k-points): from 16 s (bands at 164 k-points) to 86 s (bands at 1,460 k-points) on 16 vCPUs (Intel Xeon), summing to 4.9 min.", "BoltzTraP2, band interpolation and Boltzmann transport, 4 runs (9 atoms, 5 bands): from 4 s (164 irreducible k-points) to 49 s (2,921 irreducible k-points) on 4 vCPUs (AMD EPYC), summing to 64 s.", "Together these used 83 vCPU-minutes."]}}